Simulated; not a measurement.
{"formula": "La2RhAgGa", "space_group": "P2_1/m", "property": "orbital make-up of the electronic states", "method": {"name": "r²SCAN, with Löwdin's projections of the states", "program": "our DFT code", "known_error": "In our tests on 61 crystals, our DFT code and VASP agreed within 0.05 eV on a centre and 1 point on a share nine times in ten, but another choice of orbitals often changes a share by 10 to 60% of itself, and typically moves a centre by 0.1 eV, or by 0.3 for an early metal's d and 0.7 for a metal's p."}, "notes": ["Our DFT code projects the states on free atoms' orbitals, made orthogonal by Löwdin's method, and our own script averages over energy, so counts and shares are approximate.", "A shell's centre is the mean energy of the middle 80% of its filled states, over all its element's atoms, and its marks are the means around their 10% and 90% points. Its count includes its share of the bonds, so a formally empty shell has one too.", "Energies are from the Fermi level, and states are counted down to −12 eV, or −17 for La 5d, Ga 4s and Ga 4p. A shell may have gaps between its marks, so its centre is a mean and needn't be a level. Weight in a distant band can pull a mark far out, and the centre too.", "Densities of states are of both spins, and are converged to about 5%, except beside narrow peaks and in dips. Those at the Fermi level are averaged over about 0.1 eV, so beside a steep edge they take in its tail.", "The rest of the states lies in shells that aren't named, such as most elements' outer s, or in no orbital, as between the atoms. Most metals' empty p shells aren't projected on, so their neighbours' counts and shares take in part of that weight.", "The d shell of La is wide enough to take in part of the neighbours' states, so its weight in the filled states and at the Fermi level can be too high.", "The f shell of La is empty in the free atom, so its count is mixed in from other states, and its weight in the filled states and at the Fermi level depends much on the projection."], "values": {"filled_shells": {"La 5d": {"electrons_per_atom": 2.1, "centre_eV": -2.02, "lower_mark_eV": -4.8, "upper_mark_eV": -0.2}, "La 4f": {"electrons_per_atom": 0.2, "centre_eV": -1.8, "lower_mark_eV": -3.9, "upper_mark_eV": -0.2}, "Rh 4d": {"electrons_per_atom": 8.3, "centre_eV": -2.59, "lower_mark_eV": -3.5, "upper_mark_eV": -1.5}, "Ag 4d": {"electrons_per_atom": 9.7, "centre_eV": -5.14, "lower_mark_eV": -5.5, "upper_mark_eV": -4.6}, "Ga 4s": {"electrons_per_atom": 1.3, "centre_eV": -6.34, "lower_mark_eV": -7.8, "upper_mark_eV": -1.9}, "Ga 4p": {"electrons_per_atom": 2.2, "centre_eV": -2.32, "lower_mark_eV": -5.2, "upper_mark_eV": -0.3}}, "states_at_the_fermi_level_per_eV_per_atom": 0.76, "mean_states_per_eV_per_atom_in_ranges_from_the_fermi_level": {"−1.5 to 0 eV": 0.6, "−0.3 to 0 eV": 0.73, "0 to 0.3 eV": 0.7, "0 to 1.5 eV": 0.83}, "shares_at_the_fermi_level_percent": {"La 5d": 49, "Ga 4p": 20, "Rh 4d": 9, "La 4f": 5, "Ag 4d": 2, "Ga 4s": 1, "the rest": 15}, "states_at_the_fermi_level_per_eV_per_atom_of_its_element": {"La 5d": 0.93, "La 4f": 0.1, "Rh 4d": 0.33, "Ag 4d": 0.059, "Ga 4s": 0.043, "Ga 4p": 0.75}}, "structure": {"cell": {"a": 7.45, "b": 4.506, "c": 7.783, "beta": 109.59}, "sites": [["La", "2e", 0.1393, 0.25, 0.3535], ["La", "2e", 0.275, 0.25, 0.9484], ["Rh", "2e", 0.8748, 0.25, 0.9021], ["Ag", "2e", 0.6546, 0.25, 0.3461], ["Ga", "2e", 0.5466, 0.25, 0.677]], "relaxed_in": "r²SCAN", "starting_structure": "a calculated one from the Alexandria database"}, "ground_state": {"method": "r²SCAN", "program": "our DFT code", "energy_above_hull_meV_per_atom": 76, "magnetic_order": "none"}, "notes_on_the_results": {"notes": ["Within 1.5 eV of the Fermi level the density of states, per eV and atom and averaged over about 0.1 eV, is highest (1.04) at +1.30 eV. Within 1.5 eV of the Fermi level it is lowest (0.45) at −0.95 eV."]}, "run_times": {"this_property": ["Our DFT code, r²SCAN single point with density of states (10 atoms, 200 k-points, 1,350-point k-mesh for the density of states): 52 s on 16 vCPUs (AMD EPYC)."]}}